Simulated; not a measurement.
{"title": "Selective deposition: binding and first reactions of EtSH [ethanethiol] on bare W(110)", "notation": "A star marks what is bound to the surface.", "series": [{"series": "Selective deposition: EtSH [ethanethiol] on each surface", "what_changes": "the surface"}, {"series": "Selective deposition: each inhibitor on bare W(110)", "what_changes": "the inhibitor"}], "method": {"slab": "The slab was cut from the bulk crystal, with 4 atomic layers. The lowest 2 are held at the bulk's places. For this record DFT relaxed all but the 32 held atoms of the slab's 64 (W₆₄), in a periodic cell of 10.95 by 10.95 Å at 109° (1.13 nm²) that is 25 Å high.", "dft": "Plane-wave PAW DFT in our DFT code, with a cutoff of 510 eV (around which the plane waves fade out), a 3×3 mesh of k-points centred on Γ, Gaussian smearing of 0.2 eV and a dipole correction. Each gas is one molecule in a box, at the same cutoff. Structures were converged on r²SCAN+rVV10's own forces, to 0.03 eV/Å unless a doubt says otherwise, by our optimiser, in which a learned potential only chooses the next point. Each energy is then a single point with a search for lower electronic states, magnetic ones included. The values in optB88-vdW, rev-vdW-DF2 and RPBE are such single points on r²SCAN+rVV10's structures, and not those methods' own minima or saddles. RPBE has no dispersion term, so can put a state that dispersion binds, as it does a large adsorbed molecule, far too high. VASP 6.6.1 repeated r²SCAN+rVV10's single points, with its own PAW datasets and a cutoff of 600 eV.", "search_for_poses": "Poses of the whole molecule were proposed by the learned potential PET-MAD-S 1.6.0 and another learned potential, from 240 starts and by brief heating. DFT relaxed 6 of the lowest. The bound state is the lowest that stayed whole, of those and of the reactions' own starts, and a lower one may exist.", "search_for_reactions": "The sorts of reaction were chosen by rule, from the molecule's groups and the face's sites. Each was searched with the potential PET-MAD (PET-MAD-S 1.6, learned from r²SCAN without spin), with D3(BJ) added, from many docked starts at a few sites of each kind and from the lowest poses, by climbing from half-made bonds and by driving them. DFT followed the likeliest paths of the likeliest sorts, going by their tops and by how firmly their products are held. A product is its own path's, and a lower one may lie at another site. A saddle has a negative curvature in DFT, and was followed down on both sides. No barrier was searched for between the gas, the bound state and a path's own start. A lower path, or another reaction altogether, may exist.", "warnings": "The optimiser's points go through the program's interface for dynamics, which can warn of a trajectory's energy whenever the search jumps to an unrelated structure. A real change of electronic state at a given structure shows against its single point, and is then listed as a doubt.", "states": "All of these are r²SCAN+rVV10's, unless a key names another method. An atom's number is its place in the cell, and a bonded neighbour is any atom within about 1.3 times the sum of the covalent radii, which at a saddle can be a mere contact. Energies count from the surface before the step, with any arriving gas far away. An imaginary wavenumber is from DFT's curvature along a direction that the optimiser's model gave, so its size is a lower limit. Where a molecule has no bound empty level, its LUMO is a state of its box. A d band's centre is taken from 10 eV below the Fermi level to 5 eV above. The dipole is the whole cell's, and is positive where its positive end is on top. Positions are those of the molecule and the atoms that hold it, with the vacuum along +z."}, "known_errors": ["This method's transition states missed our check against measurements: r²SCAN+rVV10 put 18 of 19, mostly of small molecules on silicon and metals, lower against the gas than experiments do, and was off by 0.38 eV on average (76% of their mean size, or 3.7 decades in a rate at 250 °C), and rev-vdW-DF2 by 0.30 eV (59%). A second check judged r²SCAN+rVV10's mean errors by pass marks that we fixed beforehand. Its measurements are mostly of small molecules, and its desorptions mostly of weakly bound ones, near 200 K. The 55 free-energy barriers to desorption from metals were 22% off, mostly too high, which passes, but is no better than guessing one value for all (rev-vdW-DF2 was 30% off, mostly too low, and misses). Without Au and Ag r²SCAN+rVV10's error is 32%, which would miss. The 31 on bare oxides and graphite were 18% off, which passes (rev-vdW-DF2 was 29% off, and misses). The 20 prefactors of desorption were 1.5 decades off, mostly too high, which only just passes, but is no better than guessing one value for all. The 16 free-energy barriers to a first reaction on metals were 26% off, mostly too low, which misses (rev-vdW-DF2 was 26% off, mostly too low, and misses). The 14 free-energy barriers to a layer's decomposition on metals were 51% off, mostly too high, which misses, and is no better than guessing one value for all (rev-vdW-DF2 was 50% off, and misses). The worst was four times too high, in a perfect layer that left its fragments no free site, and 3 more layers gave no value. The 10 chances that a precursor reacts at a collision were 4.2 decades off, too high in 8, which misses, and is no better than guessing one value for all (rev-vdW-DF2 was 4.0 decades off, too high in 8, and misses). About half of those references are our estimates from the dose that saturates a face, whereas the calculation is for its best site. The 12 chances that H₂ or CH₄ reacts at a collision with a metal were 1.6 decades off, too high in 12, which passes (rev-vdW-DF2 was 1.0 decades off, too high in 10, and passes). The 43 full layers' densities were 27% off, which misses. On metals the outcome was right for 42 of 43 molecules that react on heating, and 18 of 27 that leave whole, which misses. Another 5 of its slowest cases hadn't ended. No rate was checked for a precursor of Mo, Ru or Hf, on a native oxide, or for any precursor on a layer.", "In r²SCAN+rVV10, 39 bound states moved by 0.02 eV on average (1% of the binding), and by 0.2 eV at most. The tops of 34 fastest reactions moved by 0.11 eV (11% of the barrier): four were lower by 0.1 to 0.5 eV, and three were higher, the worst by 0.8 and 1.2 eV. Once a slower reaction's top fell by 0.5 eV, which made it the fastest. Both searches share their potentials and their rules for sites, so they can miss the same path.", "Outside the rates, energies are electronic ones, extrapolated to no smearing, with no zero-point, thermal or entropy terms and no spin–orbit coupling. They hold for this slab and coverage, and the slab's size wasn't varied for this case.", "The face is one ideal slab, without steps, defects or impurities other than any that its description names, and it carries one such molecule in each cell.", "These are calculated steps on ideal slabs, and no forecast of whether or where a film grows, even where the methods agree. A rule that we built on such steps called 22 of 50 published cases of selective deposition rightly (44%), where always saying “no selectivity” gets 25."], "binding": {"value": {"quantity": "adsorption energy, which is negative where it binds. With its sign turned it's the barrier to desorption, if none lies in the way of adsorption", "eV": {"r²SCAN+rVV10": -2.02, "optB88-vdW": -1.67, "rev-vdW-DF2": -1.74, "RPBE": -0.89, "r²SCAN+rVV10 in VASP": -2.03}, "agreement": "The slab's 3 methods with dispersion agree on the sign, and span 0.35 eV, or 17% of r²SCAN+rVV10's value. RPBE, without dispersion, has the same sign as r²SCAN+rVV10."}, "relaxed_poses_above_the_lowest_in_r²SCAN+rVV10_eV": "0.00 (it reacted), 0.05 (it reacted), 0.38 (it reacted), 1.71, 1.76, 1.93. These are the relaxations' own energies, before any search for a lower magnetic state.", "held_by": "2 bonds between its S and the face's W", "shortest_distances_Å": {"its S to the face's W": 2.42}, "states": {"the surface alone": {"bonded_neighbours_Å": {"W53": "10 W at 2.68 to 3.16", "W54": "10 W at 2.68 to 3.16"}, "bader_charges_e": {"W53": -0.06, "W54": -0.06}, "work_function_eV": 4.99, "d_band_centres_from_the_fermi_level_eV": {"W53": -0.2, "W54": -0.2}, "dipole_e_Å": 0.06}, "the free molecule": {"bonded_neighbours_Å": {"S67": "H73 1.34, C66 1.82"}, "bader_charges_e": {"S67": 0.0}, "homo_lumo_gap_eV": {"r²SCAN+rVV10": 5.41}}, "the bound molecule": {"bonded_neighbours_Å": {"W53": "S67 2.43, 10 W at 2.70 to 3.19", "W54": "S67 2.42, 10 W at 2.70 to 3.19", "S67": "H73 1.36, C66 1.84, W54 2.42, W53 2.43"}, "bader_charges_e": {"W53": 0.14, "W54": 0.14, "S67": -0.27, "sum over the atoms from the gas": -0.2}, "work_function_eV": 3.99, "dipole_e_Å": 0.68}}, "vibrations": {"method": "r²SCAN+rVV10, harmonic, with imaginary wavenumbers written as negative", "moving_atoms": "C2H6S", "zero_point_energy_less_the_reactants_eV": 0.04, "wavenumbers_per_cm": [3098, 3093, 3072, 3012, 2990, 2416, 1482, 1477, 1423, 1397, 1268, 1249, 1094, 1057, 974, 904, 736, 619, 585, 376, 287, 231, 189, 168, 93, 54, 37]}, "positions_Å": "W53 6.42 5.14 12.70; W54 5.44 7.77 12.71; C65 7.69 5.60 16.67; C66 7.21 6.85 15.97; S67 5.96 6.46 14.68; H68 8.43 5.86 17.43; H69 6.87 5.08 17.17; H70 8.15 4.91 15.96; H71 6.73 7.57 16.64; H72 8.01 7.35 15.43; H73 4.96 6.12 15.55"}, "reactions": [{"sort": "scission of its S–H bond", "equation": "EtSH → SEt* + H*, by S–H scission", "reacting_bonds": {"where_the_path's_search_began": "over one W atom", "bonds_to_break": ["S67–H73"], "pairs_that_the_search_drew_together": ["H73–W50", "S67–W50"]}, "outcome": "No barrier was found along this path. DFT followed it downhill to the reacted state. It starts 0.30 eV below the reactants apart, with the gas's nearest atom 3.6 Å from one of the surface's.", "doubts": ["Some of these results are doubtful; see the notes after them."], "values": [{"quantity": "reaction energy with all the products on the surface, from the reactants apart", "eV": {"r²SCAN+rVV10": -3.74, "optB88-vdW": -3.18, "rev-vdW-DF2": -3.29, "RPBE": -2.42, "r²SCAN+rVV10 in VASP": -3.75}, "agreement": "The slab's 3 methods with dispersion agree on the sign, and span 0.56 eV, or 15% of r²SCAN+rVV10's value. RPBE, without dispersion, has the same sign as r²SCAN+rVV10."}], "states": [{"state": "the path's start", "is": "no minimum, but the point from which DFT's free relaxation began, as the potential's search placed it", "energy_eV": -0.3, "lengths_Å": {"S67–H73": 1.35, "H73–W50": 3.63, "S67–W50": 4.07}}, {"state": "the path's end", "is": "a minimum", "energy_eV": -3.74, "lengths_Å": {"S67–H73": 3.39, "H73–W50": 1.9, "S67–W50": 2.45}, "bonded_neighbours_Å": {"W50": "H73 1.90, S67 2.45, 10 W at 2.73 to 3.17", "S67": "C66 1.85, W49 2.41, W54 2.42, W50 2.45", "H73": "W50 1.90, W62 2.06, W51 2.06"}, "bader_charges_e": {"W50": 0.38, "S67": -0.73, "H73": -0.48, "sum over the atoms from the gas": -1.07}, "work_function_eV": 4.1, "dipole_e_Å": 0.61, "other_bonds_since_the_reactants": "W49–S67, W51–H73, W54–S67 and W62–H73 formed"}], "positions_Å": {"the path's end": "W49 3.64 5.12 12.67; W50 2.72 7.75 12.71; W51 1.83 10.33 12.67; W54 5.51 7.77 12.67; W62 -0.01 7.74 12.66; C65 2.51 6.20 16.54; C66 3.85 6.82 16.21; S67 4.17 6.72 14.39; H68 2.35 6.23 17.62; H69 1.70 6.74 16.05; H70 2.47 5.16 16.22; H71 3.91 7.88 16.44; H72 4.69 6.29 16.67; H73 1.45 8.65 13.80"}, "notes_on_the_results": {"doubts": ["The program warned of the electronic state or energy of the path's start (density in vacuum)."]}}, {"sort": "scission of one of its C–H bonds", "equation": "EtSH → C₂H₅S* + H*, by C–H scission", "reacting_bonds": {"where_the_path's_search_began": "at a C bonded to one C and three H, over one W atom", "bonds_to_break": ["C65–H70"], "pairs_that_the_search_drew_together": ["H70–W53", "C65–W53"]}, "outcome": "One saddle was found on the path.", "values": [{"quantity": "barrier, from the bound molecule to the highest saddle", "eV": {"r²SCAN+rVV10": 0.66, "optB88-vdW": 0.77, "rev-vdW-DF2": 0.68, "RPBE": 0.93, "r²SCAN+rVV10 in VASP": 0.65}, "agreement": "The slab's 3 methods with dispersion span 0.11 eV, or 17% of r²SCAN+rVV10's value."}, {"quantity": "energy of the highest saddle, from the reactants apart", "eV": {"r²SCAN+rVV10": -1.36, "optB88-vdW": -0.9, "rev-vdW-DF2": -1.06, "RPBE": 0.04, "r²SCAN+rVV10 in VASP": -1.38}, "agreement": "The slab's 3 methods with dispersion agree on the sign, and span 0.46 eV, or 34% of r²SCAN+rVV10's value. RPBE, without dispersion, has the opposite sign to r²SCAN+rVV10."}, {"quantity": "reaction energy with all the products on the surface, from the reactants apart", "eV": {"r²SCAN+rVV10": -2.41, "optB88-vdW": -1.84, "rev-vdW-DF2": -2.02, "RPBE": -0.81, "r²SCAN+rVV10 in VASP": -2.43}, "agreement": "The slab's 3 methods with dispersion agree on the sign, and span 0.57 eV, or 24% of r²SCAN+rVV10's value. RPBE, without dispersion, has the same sign as r²SCAN+rVV10."}], "states": [{"state": "the saddle", "is": "a saddle", "energy_eV": -1.36, "lengths_Å": {"C65–H70": 1.49, "H70–W53": 1.83, "C65–W53": 2.45}, "imaginary_wavenumber_per_cm": 1111, "bonded_neighbours_Å": {"W53": "H70 1.83, C65 2.45, 10 W at 2.75 to 3.21", "C65": "H68 1.09, H69 1.09, C66 1.50, W53 2.45", "H70": "W53 1.83"}, "bader_charges_e": {"W53": 0.26, "C65": -0.21, "H70": -0.16, "sum over the atoms from the gas": -0.58}, "work_function_eV": 3.99, "dipole_e_Å": 0.67, "other_bonds_since_the_reactants": "W52–S67 and W56–S67 formed"}, {"state": "the path's end", "is": "a minimum", "energy_eV": -2.41, "lengths_Å": {"C65–H70": 2.75, "H70–W53": 1.91, "C65–W53": 2.28}, "bonded_neighbours_Å": {"W53": "H70 1.91, C65 2.28, 10 W at 2.67 to 3.21", "C65": "H68 1.09, H69 1.13, C66 1.53, W53 2.28, W57 2.55", "H70": "W53 1.91, W49 2.01, W54 2.06"}, "bader_charges_e": {"W53": 0.44, "C65": -0.36, "H70": -0.49, "sum over the atoms from the gas": -1.17}, "work_function_eV": 4.07, "dipole_e_Å": 0.63, "other_bonds_since_the_reactants": "W49–H70, W52–S67, W54–H70, W56–S67, W57–C65 and W57–H69 formed"}]}], "other_sorts_that_were_searched": [{"sort": "scission of its C–S bond", "equation": "EtSH → SH* + C₂H₅*", "outcome": "The potential ranked it behind those above, so DFT didn't follow it."}], "rates": {"about": "Rates are by transition-state theory, from each named method's energies on r²SCAN+rVV10's structures, with a value for each temperature. The spread is the range of the methods' logarithms. rev-vdW-DF2 and optB88-vdW are close kin, so their agreement shows little. Gases are ideal, with their translation, rigid rotation, symmetry number and spin. Calculated vibrations are r²SCAN+rVV10's harmonic ones, of the whole molecule and of the surface's light atoms that it engages. A small imaginary one counts as real, and any under 50 cm⁻¹ is raised to that. Estimated vibrations come from a rule of ours, which turns a gas's rigid motions into soft vibrations and is fitted to calculated ones, so their prefactors are only typical ones. On 919 calculated states, most of them outside that fit, it misses the free energy's thermal part by 12% on average (about 13-fold in a rate at 280 °C), and by far more with bulky ligands, so it's shifted to match a like calculated state where there is one. Every site is taken to cover 0.2 nm², to match the calculated one, to ignore its neighbours and to trap each molecule that strikes it while it's empty. Desorption follows from that by detailed balance. “At once” marks a constant over kT/h, about 10¹³ s⁻¹, where this theory fails and no spread is given. A reaction's rate is how fast an unreacted site is converted for good, if that were its only reaction. A product can fall back until its by-product leaves, or until a further step uses it up, which is assumed to take a second. Only the time that a site spends unreacted is counted, so a rate can exceed that step's. A reaction with no barrier, whose product lies below the bound molecule, is taken straight from the gas, with no wait as that molecule, so its rate is an upper limit. An H atom that splits off an arriving molecule on a metal is assumed not to return. The rate includes the wait for a molecule, so it can't exceed the collisions, and methods that all reach that limit may still differ on the barrier. Tunnelling, other conformers and a weakly bound molecule's free gliding are left out, so the spread isn't the whole error. These are single steps on an ideal face, and not rates of growth.", "celsius": [150, 250, 350, 450], "gas_pressure_Pa": 10, "log10_collisions_with_a_site_per_second": [4.5, 4.5, 4.4, 4.4], "the_whole_molecule": {"vibrations": "calculated", "entropy_of_adsorption_J_per_mol_K_at_250_C_and_1_bar": -177, "desorption": {"log10_prefactor_per_second_at_250_C": 17.5, "arrhenius_activation_energy_eV_at_250_C": {"r²SCAN+rVV10": 1.92, "rev-vdW-DF2": 1.65, "optB88-vdW": 1.58}, "log10_rate_constant_per_second": {"r²SCAN+rVV10": [-5.5, -1.1, 1.9, 4.0], "rev-vdW-DF2": [-2.2, 1.6, 4.1, 5.9], "optB88-vdW": [-1.3, 2.3, 4.7, 6.4], "spread": [4.2, 3.4, 2.8, 2.4]}}, "log10_share_of_sites_taken_if_it_did_not_react": {"r²SCAN+rVV10": [0.0, 0.0, 0.0, -0.2], "rev-vdW-DF2": [0.0, 0.0, -0.2, -1.6], "optB88-vdW": [0.0, 0.0, -0.5, -2.1], "spread": [0.0, 0.0, 0.5, 1.9]}}, "reactions": [{"equation": "EtSH → SEt* + H*, by S–H scission", "note": "No barrier was found on the path to its product, so its rate is an upper limit.", "vibrations": "calculated", "log10_chance_that_a_colliding_molecule_reacts_before_it_leaves": {"r²SCAN+rVV10": [0.0, 0.0, 0.0, 0.0], "rev-vdW-DF2": [0.0, 0.0, 0.0, 0.0], "optB88-vdW": [0.0, 0.0, 0.0, 0.0], "spread": [0.0, 0.0, 0.0, 0.0]}, "log10_rate_per_site_per_second_if_it_were_the_only_reaction": {"r²SCAN+rVV10": [4.5, 4.5, 4.4, 4.4], "rev-vdW-DF2": [4.5, 4.5, 4.4, 4.4], "optB88-vdW": [4.5, 4.5, 4.4, 4.4], "spread": [0.0, 0.0, 0.0, 0.0]}}, {"equation": "EtSH → C₂H₅S* + H*, by C–H scission", "note": "By r²SCAN+rVV10 at 350 °C its H could return within a second, so its rate holds only if that H is carried off.", "vibrations": "calculated and estimated", "over_its_transition_state_from_the_bound_molecule": {"log10_prefactor_per_second_at_250_C": 13.4, "log10_rate_constant_per_second": {"r²SCAN+rVV10": [5.9, 7.3, 8.3, 9.0], "rev-vdW-DF2": [5.7, 7.1, 8.2, 8.9], "optB88-vdW": [4.5, 6.2, 7.4, 8.2], "spread": [1.4, 1.1, 0.9, 0.8]}}, "log10_rate_per_site_per_second_if_it_were_the_only_reaction": {"r²SCAN+rVV10": [4.5, 4.5, 4.4, 4.4], "rev-vdW-DF2": [4.5, 4.5, 4.4, 4.4], "optB88-vdW": [4.2, 4.5, 4.4, 4.4], "spread": [0.3, 0.0, 0.0, 0.0]}}]}, "run_times": ["relaxations with a learned potential, and not DFT, 2 runs (73 atoms): 3 to 51 s each on one shared H100.", "anneals by molecular dynamics, and relaxations with a learned potential, and not DFT, 3 runs (73 atoms): 36 to 80 s each on one shared H100.", "search for poses with the learned potential PET-MAD-S 1.6.0 and D3 (73 atoms): 680 s on 16 vCPUs (AMD EPYC).", "r²SCAN+rVV10 relaxation in our DFT code, with the learned potential PET-MAD choosing the steps, 8 runs (64 to 73 atoms): 85 to 588 s each on 16 vCPUs (AMD EPYC, Intel Xeon).", "r²SCAN+rVV10 single point in our DFT code, with a search for lower electronic states, 8 runs (64 to 73 atoms): 478 to 710 s each on 16 vCPUs (AMD EPYC).", "r²SCAN+rVV10 relaxation of a molecule in our DFT code, with the learned potential PET-MAD choosing the steps (9 atoms): 22 s on 8 vCPUs (AMD EPYC).", "r²SCAN+rVV10 single point of a molecule in our DFT code, with a search for lower electronic states (9 atoms): 23 s on 8 vCPUs (AMD EPYC).", "search for the step's paths with the learned potential PET-MAD and D3(BJ), 3 runs (73 atoms): 934 to 1,912 s each on 16 vCPUs (AMD EPYC, Intel Xeon).", "r²SCAN+rVV10 search for saddles and their ends in our DFT code, with the learned potential PET-MAD choosing the steps, 2 runs (73 atoms): 641 to 2,116 s each on 16 vCPUs (AMD EPYC).", "rev-vdW-DF2 single point of a molecule in our DFT code, with a search for lower electronic states (9 atoms): 14 s on 8 vCPUs (AMD EPYC).", "optB88-vdW single point of a molecule in our DFT code, with a search for lower electronic states (9 atoms): 15 s on 8 vCPUs (AMD EPYC).", "RPBE single point of a molecule in our DFT code, with a search for lower electronic states (9 atoms): 9 s on 8 vCPUs (AMD EPYC).", "rev-vdW-DF2 single point in our DFT code, with a search for lower electronic states, 3 runs (64 to 73 atoms): 237 to 375 s each on 16 vCPUs (AMD EPYC).", "optB88-vdW single point in our DFT code, with a search for lower electronic states, 3 runs (64 to 73 atoms): 236 to 324 s each on 16 vCPUs (AMD EPYC).", "RPBE single point in our DFT code, with a search for lower electronic states, 3 runs (64 to 73 atoms): 229 to 364 s each on 16 vCPUs (AMD EPYC).", "rev-vdW-DF2 single points on 3 structures in our DFT code, with a search for lower electronic states (73 atoms): 920 s on 16 vCPUs (AMD EPYC).", "optB88-vdW single points on 3 structures in our DFT code, with a search for lower electronic states (73 atoms): 1,153 s on 16 vCPUs (AMD EPYC).", "RPBE single points on 3 structures in our DFT code, with a search for lower electronic states (73 atoms): 982 s on 16 vCPUs (AMD EPYC).", "r²SCAN+rVV10 force constants by finite differences in our DFT code, 2 runs (73 atoms): 2,305 to 2,526 s each on 16 vCPUs (AMD EPYC).", "r²SCAN+rVV10 force constants by finite differences in our DFT code (9 atoms): 149 s on 8 vCPUs (AMD EPYC)."]}